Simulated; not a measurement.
{"fragment": "TaI", "formula": "TaI", "face": "ε-TaN(10-11)", "about": "Part of a network of reactions for the thermal atomic layer deposition of TaN on itself. The slab was cut from the crystal at rev-vdW-DF2's lattice (a = 5.210, c = 2.913 Å), and is 9.2 Å thick, with its lowest 58% of atoms held and N outermost. In rev-vdW-DF2 it had the lowest surface energy of 12 endings with the film's own formula, of 4 low-index faces that aren't polar, each in its smallest cell. In rev-vdW-DF2's tests of this slab with Cl, CO and an adatom, a finer k-mesh than the energies' moved an energy of adsorption by up to 0.02 eV (0.7%), a wider cell (where the site was the same) by 0.006 eV (0.3%), and more held layers by 0.03 eV (1.1%), where the percentages are of those energies' mean size. Vibrations are taken on a rigid slab, so by the reduced mass the stretch of a bond to one of its N, other than H's, can be a quarter or more too low. The film is taken to be this form of the crystal, though it may grow in another, or be amorphous.", "method": "Plane-wave PAW DFT. rev-vdW-DF2 made the structures and vibrations, from starts that learned potentials proposed, and r²SCAN+rVV10, optB88-vdW and RPBE are single points on those structures. optB88-vdW is close kin to rev-vdW-DF2, so their agreement shows little, and RPBE has no dispersion, so it binds large fragments too weakly. A star marks what is adsorbed. Each fragment is alone in its cell on a clean face, where a film that grows is crowded and rough. Energies are electronic, with no zero-point energy unless they say so. The slab is Ta48N48, with its lowest 56 atoms held, in a cell of 1.12 nm² by 25 Å, with a dipole correction. Its k-mesh is 2×2 shifted for structures and 3×3 shifted for energies, which are extrapolated from a Gaussian smearing of 0.2 eV. Each energy had a search for lower electronic states. rev-vdW-DF2's also tested for a magnet, and the other methods have spin only where it found one. Free molecules and solids were relaxed in rev-vdW-DF2 too, in cells and meshes of their own, and each method has one cutoff for them and the slab. Atoms count as bonded within 1.22 times the sum of their covalent radii plus 0.1 Å, and hollows of different stacking aren't told apart. Wavenumbers are with the slab held still, so by the reduced mass the stretch of a bond to one of its atoms is too low, by up to about half where that atom is much the lighter.", "search": "The learned potential PET-MAD relaxed 40 starts, which were made by docking it at random sites. It then tried 16 changes to the lowest. Another learned potential relaxed 48 more starts. DFT relaxed 3 of the proposed structures.", "known_errors": ["Against 9 binding energies of H, O and small molecules on Ru, Rh and Ir, derived from measurements, the mean absolute error was 0.33 eV (29% of the mean size) in rev-vdW-DF2, 0.49 (43%) in r²SCAN+rVV10, 0.33 (29%) in optB88-vdW and 0.29 (25%) in RPBE. In rev-vdW-DF2, all of them were too strong. RPBE's error is mostly that of NH₃ and two alkanes, which it binds too weakly or not at all. In rev-vdW-DF2, 7 differences between them of over 0.2 eV (0.61 on average) were 25% off, and 100% had the right sign. So rev-vdW-DF2 missed our pass mark (0.2 eV and 25%, with differences under 50% off and 85% right in sign). Trends between faces are barely tested. No measured case had a halogen, a precursor or a large ligand, or was on Mo or a compound.", "In all 26 whole reactions that were checked against tabulated enthalpies (of metal halides, carbonyls and RuO₄), all four methods put the way from the gaseous precursor to the film too far uphill, by a mean 1.6 to 1.9 eV a molecule (47% to 57% of the mean size). Their spread doesn't show this error, and how it's shared among the steps is unknown.", "A random 75 early fragments were searched again, about three times as hard and from another seed. In rev-vdW-DF2 that found a state over 0.1 eV lower (3% of a mean formation energy) in 6 of them, by at most 0.8 eV. The larger ones among them had had about 50 to 65 starts on PET-MAD, where later ones have 112."], "first_starts_that_became_something_else_on_PET-MAD": {"Ta* + I*": 1}, "formation_energy_eV": {"reaction": "Ta(solid) + HI(g) → TaI* + 0.5 H2(g)", "rev-vdW-DF2": -1.33, "r²SCAN+rVV10": -1.43, "optB88-vdW": -1.45, "RPBE": -1.03, "range": "0.42 eV, 32% of their mean size (0.12 eV without RPBE)", "signs": "agree"}, "in_rev-vdW-DF2": {"bonded": "Ta to 2 N and 4 Ta", "bonds_to_the_slab_Å": {"Ta1–N(s)": [1.99, 2.05], "Ta1–Ta(s)": [2.82, 2.88, 3.11, 3.33]}, "own_bonds_Å": {"Ta1–I2": 2.67}, "bader_charge_e": 0.68, "bader_charges_e": {"Ta1": 1.19, "I2": -0.51}, "work_function_eV": {"clean": 4.28, "with_it": 4.69}, "d_band_centre_of_the_bonded_atoms_when_clean_eV": 0.95, "largest_move_of_a_slab_atom_Å": 0.2, "wavenumbers_cm-1": "12 19 89 117 150 226", "poses_and_their_eV_above_it_on_the_structures_mesh": [["Ta to 2 N and 4 Ta", 0.0], ["Ta to 2 N and 4 Ta; I to 1 Ta", 0.07]], "structure_Å": "Ta1 0.00 0.00 0.98; I2 0.18 0.57 3.58; Ta(s) -1.68 0.18 -1.29; Ta(s) 0.33 -2.48 -0.86; Ta(s) 0.26 2.76 -0.87; N(s) 0.38 0.71 -0.91; Ta(s) 2.47 0.08 -0.49; N(s) -1.19 -1.39 0.18"}, "run_times": ["a search for a fragment's poses with the learned potential PET-MAD (98 atoms): 189 s on 16 vCPUs (AMD EPYC).", "relaxations with a learned potential, and not DFT (98 atoms): 9 s on one shared H100.", "rev-vdW-DF2 relaxation of a slab, 4 runs (96 to 98 atoms): 72 to 343 s each on 16 vCPUs (AMD EPYC, Intel Xeon).", "rev-vdW-DF2 single point on a slab, with a search for lower electronic states, 4 runs (96 to 98 atoms): 51 to 1,028 s each on 16 vCPUs (Intel Xeon).", "r²SCAN+rVV10 single point on a slab, with a search for lower electronic states, 2 runs (96 to 98 atoms): 514 to 948 s each on 16 vCPUs (Intel Xeon).", "optB88-vdW single point on a slab, with a search for lower electronic states, 2 runs (96 to 98 atoms): 78 to 171 s each on 16 vCPUs (AMD EPYC, Intel Xeon).", "RPBE single point on a slab, with a search for lower electronic states, 2 runs (96 to 98 atoms): 67 to 153 s each on 16 vCPUs (AMD EPYC, Intel Xeon).", "rev-vdW-DF2 force constants of an adsorbate by finite differences in the DFT code (98 atoms): 1,411 s on 16 vCPUs (Intel Xeon)."]}